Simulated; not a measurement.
{"formula": "MgAg8Sn2", "space_group": "Immm", "property": "orbital make-up of the electronic states", "method": {"name": "r²SCAN, with Löwdin's projections of the states", "program": "our DFT code", "known_error": "In our tests on 61 crystals, our DFT code and VASP agreed within 0.05 eV on a centre and 1 point on a share nine times in ten, but another choice of orbitals often changes a share by 10 to 60% of itself, and typically moves a centre by 0.1 eV, or by 0.3 for an early metal's d and 0.7 for a metal's p."}, "notes": ["Our DFT code projects the states on free atoms' orbitals, made orthogonal by Löwdin's method, and our own script averages over energy, so counts and shares are approximate.", "A shell's centre is the mean energy of the middle 80% of its filled states, over all its element's atoms, and its marks are the means around their 10% and 90% points. Its count includes its share of the bonds, so a formally empty shell has one too.", "Energies are from the Fermi level, and states are counted down to −12 eV, or −17 for Sn 5s and Sn 5p. A shell may have gaps between its marks, so its centre is a mean and needn't be a level. Weight in a distant band can pull a mark far out, and the centre too.", "Densities of states are of both spins, and are converged to about 5%, except beside narrow peaks and in dips. Those at the Fermi level are averaged over about 0.1 eV, so beside a steep edge they take in its tail.", "These states are calculated without spin–orbit coupling, which would split Sn 5p.", "The remaining notes are on the crystal's structure and ground state.", "r²SCAN puts grey tin, the reference for Sn, about 0.1 eV per atom too far below white tin, the metal (against the real difference in Mehl et al., arXiv:2010.07168). So a metal's formation energy can be about 0.1 eV too high for each Sn atom, as our fit to measured intermetallics also finds, with a wide scatter. That changes its energy above the hull only where elemental Sn is a competing phase."], "caution": "Some of these results are doubtful; see the notes after them.", "structure": {"cell": {"a": 4.164, "b": 8.62, "c": 11.845}, "sites": [["Mg", "2a", 0, 0, 0], ["Ag", "4h", 0, 0.2626, 0.5], ["Ag", "4j", 0.5, 0, 0.1706], ["Ag", "8l", 0, 0.2502, 0.1633], ["Sn", "4i", 0, 0, 0.3488]], "relaxed_in": "r²SCAN", "starting_structure": "a calculated one from the Alexandria database"}, "values": {"filled_shells": {"Ag 4d": {"electrons_per_atom": 9.8, "centre_eV": -5.04, "lower_mark_eV": -6.2, "upper_mark_eV": -3.9}, "Sn 5s": {"electrons_per_atom": 1.7, "centre_eV": -7.19, "lower_mark_eV": -9.3, "upper_mark_eV": -1.7}, "Sn 5p": {"electrons_per_atom": 3.0, "centre_eV": -3.05, "lower_mark_eV": -6.2, "upper_mark_eV": -0.5}}, "states_at_the_fermi_level_per_eV_per_atom": 0.31, "mean_states_per_eV_per_atom_in_ranges_from_the_fermi_level": {"−1.5 to 0 eV": 0.32, "−0.3 to 0 eV": 0.3, "0 to 0.3 eV": 0.28, "0 to 1.5 eV": 0.3}, "shares_at_the_fermi_level_percent": {"Sn 5p": 37, "Ag 4d": 11, "Sn 5s": 5, "the rest": 47}, "states_at_the_fermi_level_per_eV_per_atom_of_its_element": {"Ag 4d": 0.046, "Sn 5s": 0.082, "Sn 5p": 0.64}}, "ground_state": {"method": "r²SCAN", "program": "our DFT code", "energy_above_hull_meV_per_atom": 58, "magnetic_order": "none"}, "notes_on_the_results": {"notes": ["Within 1.5 eV of the Fermi level the density of states, per eV and atom and averaged over about 0.1 eV, is highest (0.35) at +0.85 eV. Within 1.5 eV of the Fermi level it is lowest (0.26) at +0.45 eV.", "The rest of the states lies in shells that aren't named, such as most elements' outer s, or in no orbital, as between the atoms. At the Fermi level it is so large that the named shells are a poor description. Most metals' empty p shells aren't projected on, so their neighbours' counts and shares take in part of that weight.", "The remaining notes are on the crystal's structure and ground state.", "Another structure of this formula, one from Alexandria in space group C2/m, lies 16 meV per atom below the crystal."]}, "run_times": {"this_property": ["Our DFT code, r²SCAN single point with density of states (11 atoms, 10×10×10 k-mesh, 18×18×18 k-mesh for the density of states): 2.7 min on 16 vCPUs (Intel Xeon)."]}}